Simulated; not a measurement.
{"formula": "CoFeV4O12", "space_group": "P1", "property": "refractive index and optical absorption", "method": {"name": "r²SCAN+U by independent particles, moved to HSE06's gap, without excitons, local fields, phonons or spin–orbit coupling", "program": "dft", "known_error": "We have no test on magnets, and in our tests on 54 other crystals with direct gaps over 1.2 eV, it missed the refractive index measured below the gap by 3% on average."}, "notes": ["In a magnet one shift for all transitions is crude, and those within an ion's own shell, which colour many such crystals, are missing.", "The onsets share the error of HSE06's gap. In our tests on 44 magnetic insulators of 3d metals, HSE06 missed the measured gap, mostly an edge of absorption, by 0.7 eV on average, and was usually too wide.", "Coordinates of k are in the reciprocal axes of the conventional cell.", "The remaining notes are on the crystal's structure and ground state.", "In our tests on oxides, the gap in r²SCAN with a U missed measured ones by 0.5 eV on average, and was about as often too wide as too narrow.", "r²SCAN+U can choose the wrong magnetic order, or give one to a crystal that really has none.", "With a U, an order of the d orbitals can distort a crystal far more than it really does."], "caution": "The crystal's structure or ground state is in some doubt; see the notes after the results.", "structure": {"cell": {"a": 5.796, "b": 6.7, "c": 6.727, "alpha": 84.06, "beta": 74.82, "gamma": 74.68}, "sites": [["Co", "1a", 0, 0, 0], ["Fe", "1a", 0.5003, 0.83, 0.1713], ["V", "1a", 0.0098, 0.5256, 0.8788], ["V", "1a", 0.4928, 0.3009, 0.2959], ["V", "1a", 0.5076, 0.708, 0.6994], ["V", "1a", 0.992, 0.1189, 0.4756], ["O", "1a", 0.0297, 0.2962, 0.9973], ["O", "1a", 0.1027, 0.951, 0.2836], ["O", "1a", 0.1973, 0.2813, 0.4395], ["O", "1a", 0.3052, 0.5446, 0.7326], ["O", "1a", 0.3907, 0.8798, 0.8894], ["O", "1a", 0.4723, 0.5317, 0.1805], ["O", "1a", 0.5294, 0.8239, 0.4699], ["O", "1a", 0.6106, 0.1106, 0.1239], ["O", "1a", 0.6951, 0.266, 0.459], ["O", "1a", 0.8032, 0.5608, 0.7187], ["O", "1a", 0.8967, 0.7175, 0.0474], ["O", "1a", 0.9759, 0.9993, 0.7034]], "relaxed_in": "r²SCAN+U (U = 2.3 eV on Co, 2.5 eV on Fe and 1 eV on V)", "starting_structure": "a calculated one from the Materials Project"}, "values": {"refractive_index_at_long_wavelengths": 2.22, "electronic_permittivity": 4.92, "refractive_index_at_589_nm": 2.22, "refractive_index_at_589_nm_by_polarisation": {"at 30° from c": 2.14, "at 35° from a": 2.2, "at 38° from b": 2.33}, "birefringence_at_long_wavelengths": 0.166, "birefringence_at_589_nm": 0.188, "abbe_number": null, "onset_of_direct_absorption_at_1_per_μm_eV": 1.86, "onset_above_band_gap_eV": 0.06, "onset_of_direct_absorption_at_10_per_μm_eV": 3.33, "direct_absorption_at_589_nm_per_μm": 4.4, "efficiency_of_an_ideal_solar_cell_0.5_μm_thick_by_direct_absorption_percent": 20.8}, "ground_state": {"method": "r²SCAN+U", "program": "dft", "energy_above_hull_meV_per_atom": 11, "magnetic_order": "ferromagnetic", "kind_of_order_is_decided_in_this_method": false}, "notes_on_the_results": {"notes": ["Every transition is moved up by 0.54 eV, which makes the least direct gap 1.85 eV, as in HSE06. The band gap in HSE06 is 1.80 eV, and without a phonon or the flip of a spin nothing is absorbed between the two.", "The transition across r²SCAN+U's least direct gap, at a point near k = (0.34, 0.43, 0.45), is weak: its Kane energy 2|p|²/m is 0.04 eV, as a mean over polarisations. The first transition at that point whose mean Kane energy is 1 eV or more lies 2.67 eV higher.", "The polarisations' onsets lie close together: their spread, from where one reaches 1 per μm to where all do, is 0.05 eV.", "Up to 9 eV, the mean ε₂, smoothed, has 6 peaks, of which the lowest in energy and the most prominent are 0.97 at 2.0 eV, 5.7 at 5.2 eV, 5.0 at 6.3 eV and 5.0 at 8.1 eV.", "Light of 589 nm lies above the direct gap, so the index there is the real part of a complex one, which we haven't tested and which can change fast with the wavelength. The mean index doesn't rise from 656 nm to 486, where it is 2.52 and 2.40, so it has no Abbe number.", "Sunlight (AM1.5G) offers 19.8 mA/cm² above the band gap of 1.80 eV, of which a film 500 nm thick on a mirror, with no reflection at its front, absorbs 15.2 by direct transitions. With only the radiative loss of a perfect absorber with that gap, a film's efficiency would be 20.8%.", "The remaining notes are on the crystal's structure and ground state.", "The crystal's structure is within 0.1 Å of space group C2.", "The crystal's relaxation began in space group C2 with 18 atoms in the primitive cell, and didn't keep that symmetry.", "The magnetic order is undecided, since the lowest states are too close to rank with confidence.", "The gap depends on the order: in r²SCAN+U and on the same k-points, another state, with opposed spins and no net moment, has a gap that is 0.05 eV wider."]}, "run_times": {"this_property": ["HSE06 single point with band energies (18 atoms, 36 k-points, bands at 8 k-points, spin-polarised): 3.2 min on 16 vCPUs (AMD EPYC).", "r²SCAN+U single point with independent-particle optics, 2 runs (18 atoms, 210 k-points, spin-polarised): 4.3 min (1 k-point for the optics, 54 empty bands) and 19 min (83 empty bands) on 16 vCPUs (AMD EPYC).", "Together these used 7.1 vCPU-hours."]}}